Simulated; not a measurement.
{"formula": "MgHf3N", "space_group": "Cmcm", "property": "plasma frequency and Fermi velocity", "method": {"name": "r²SCAN", "program": "The DFT code and BoltzTraP2 26.3.1", "known_error": "In our tests on 28 metals, its plasma frequencies missed the measured ones by 13% in the median and were mostly too high, most of all in the magnets Fe and FeSn, at 1.7 and 2.6 times the measured."}, "notes": ["BoltzTraP2 interpolated the bands from 3656 irreducible k-points. The sums over the Fermi surface are at 300 K, without spin–orbit coupling. The plasma frequency is Drude's, unscreened. All electrons are taken to have one mean free path λ, which isn't calculated. Correlations that make electrons heavier are left out."], "structure": {"cell": {"a": 3.264, "b": 11.845, "c": 9.186}, "sites": [["Mg", "4c", 0, 0.254, 0.25], ["Hf", "4c", 0, 0.974, 0.25], ["Hf", "8f", 0, 0.377, 0.5296], ["N", "4a", 0, 0, 0]], "relaxed_in": "r²SCAN", "starting_structure": "a calculated one from the Alexandria database"}, "values": {"plasma_frequency_eV": 3.18, "rms_fermi_velocity_1e5_m_per_s": 3.65, "resistivity_times_mean_free_path_1e-16_ohm_m2": 18.8, "lowest_plasma_frequency_eV": 1.82, "highest_plasma_frequency_eV": 4.44, "resistivity_times_mean_free_path_along_best_axis_1e-16_ohm_m2": 10.3, "resistivity_times_mean_free_path_along_worst_axis_1e-16_ohm_m2": 54.2}, "ground_state": {"method": "r²SCAN", "program": "dft", "energy_above_hull_meV_per_atom": 99, "magnetic_order": "none"}, "notes_on_the_results": {"notes": ["The plasma frequency is 4.44 eV along a, 2.69 along c and 1.82 along b, with a root mean square of 3.18. On their own k-mesh, these sums have 0.51 states per eV and atom at the Fermi level.", "The resistivity times λ is 10.3 × 10⁻¹⁶ Ω m² along a, 22.7 along c and 54.2 along b, with a harmonic mean of 18.8."]}, "run_times": {"this_property": ["r²SCAN single point with band energies, 10 runs (10 atoms, 288 k-points): from 14 s (bands at 88 k-points) to 46 s (bands at 1,828 k-points) on 16 vCPUs (AMD EPYC), summing to 4.3 min.", "BoltzTraP2, band interpolation and Boltzmann transport, 4 runs (10 atoms, 6 bands): from 3 s (88 irreducible k-points) to 9 s (1,344 irreducible k-points) on 4 vCPUs (Intel Xeon), summing to 19 s.", "BoltzTraP2, band interpolation and Boltzmann transport (10 atoms, 6 bands, 3,656 irreducible k-points): 71 s on 32 vCPUs (AMD EPYC).", "Together these used 1.8 vCPU-hours."]}}